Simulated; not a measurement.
{"formula": "Ba3Sr2Au4", "space_group": "C2/m", "property": "plasma frequency and Fermi velocity", "method": {"name": "r²SCAN", "program": "The DFT code and BoltzTraP2 26.3.1", "known_error": "In our tests on 28 metals, its plasma frequencies missed the measured ones by 13% in the median and were mostly too high, most of all in the magnets Fe and FeSn, at 1.7 and 2.6 times the measured."}, "notes": ["BoltzTraP2 interpolated the bands from 1256 irreducible k-points. The sums over the Fermi surface are at 300 K, without spin–orbit coupling. The plasma frequency is Drude's, unscreened. All electrons are taken to have one mean free path λ, which isn't calculated. Correlations that make electrons heavier are left out."], "structure": {"cell": {"a": 15.47, "b": 4.664, "c": 11.393, "beta": 121.04}, "sites": [["Ba", "2a", 0, 0, 0], ["Ba", "4i", 0.1959, 0, 0.7954], ["Sr", "4i", 0.3879, 0, 0.6074], ["Au", "4i", 0.206, 0, 0.307], ["Au", "4i", 0.4045, 0, 0.1074]], "relaxed_in": "r²SCAN", "starting_structure": "a calculated one from the Alexandria database"}, "values": {"plasma_frequency_eV": 2.55, "rms_fermi_velocity_1e5_m_per_s": 3.9, "resistivity_times_mean_free_path_1e-16_ohm_m2": 31.7, "lowest_plasma_frequency_eV": 2.41, "highest_plasma_frequency_eV": 2.73, "resistivity_times_mean_free_path_along_best_axis_1e-16_ohm_m2": 29.0, "resistivity_times_mean_free_path_along_worst_axis_1e-16_ohm_m2": 34.6}, "ground_state": {"method": "r²SCAN", "program": "dft", "energy_above_hull_meV_per_atom": 48, "magnetic_order": "none"}, "notes_on_the_results": {"notes": ["The plasma frequency is 2.73 eV at 2° from [10−1], 2.49 along b and 2.41 at 22° from [101], with a root mean square of 2.55. On their own k-mesh, these sums have 0.64 states per eV and atom at the Fermi level.", "The resistivity times λ is 29.0 × 10⁻¹⁶ Ω m² along [10−1], 31.9 along b and 34.6 at 21° from [101], with a harmonic mean of 31.7."]}, "run_times": {"this_property": ["r²SCAN single point with band energies, 7 runs (9 atoms, 144 k-points): from 13 s (bands at 67 k-points) to 57 s (bands at 1,256 k-points) on 16 vCPUs (AMD EPYC), summing to 3.6 min.", "BoltzTraP2, band interpolation and Boltzmann transport, 4 runs (9 atoms, 4 bands): from 2 s (67 irreducible k-points) to 5 s (1,256 irreducible k-points) on 4 vCPUs (Intel Xeon), summing to 11 s.", "Together these used 58 vCPU-minutes."]}}